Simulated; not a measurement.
{"formula": "Cs2NdGdS4", "space_group": "P-3m1", "property": "refractive index and optical absorption", "method": {"name": "r²SCAN+rVV10 by independent particles, moved to HSE06's gap, without excitons, local fields, phonons or spin–orbit coupling", "program": "our DFT code", "known_error": "We have no test on magnets or with 4f electrons held in the core, and in our tests on 54 other crystals with direct gaps over 1.2 eV, it missed the refractive index measured below the gap by 3% on average."}, "notes": ["Spin–orbit coupling, which is left out, may lower the onsets.", "The onsets share the error of HSE06's gap. In our tests on six semiconductors with 4f electrons in the core, HSE06's gap was narrower than the measured one, mostly an edge of absorption, by 0.35 eV on average and by up to 0.6.", "The remaining notes are on the crystal's structure and ground state.", "Nd is calculated as trivalent, with its 4f electrons held in the core, so their moment and levels are left out. Its PAW file is pslibrary's, regenerated with an added f projector that was set by agreement with VASP.", "The gap in r²SCAN+rVV10 is usually too narrow, but the 4f levels that are left out, above all Pr's and Tb's, can really lie inside a wide gap, and make the real one narrower still.", "r²SCAN+rVV10 can choose the wrong magnetic order, or give one to a crystal that really has none."], "structure": {"cell": {"a": 4.154, "c": 16.059}, "sites": [["Cs", "2d", "1/3", "2/3", 0.2523], ["Nd", "1a", 0, 0, 0], ["Gd", "1b", 0, 0, 0.5], ["S", "2d", "1/3", "2/3", 0.5909], ["S", "2d", "1/3", "2/3", 0.9039]], "relaxed_in": "r²SCAN+rVV10", "starting_structure": "a calculated one from the Open Quantum Materials Database"}, "values": {"refractive_index_at_long_wavelengths": 2.19, "electronic_permittivity": 4.8, "refractive_index_at_589_nm": 2.3, "refractive_index_at_589_nm_by_polarisation": {"across c": 2.33, "along c": 2.24}, "birefringence_at_long_wavelengths": 0.068, "birefringence_at_589_nm": 0.087, "abbe_number": 14, "onset_of_direct_absorption_at_1_per_μm_eV": 3.47, "onset_above_band_gap_eV": 0.41, "onset_of_direct_absorption_at_10_per_μm_eV": 3.62, "direct_absorption_at_589_nm_per_μm": 0, "efficiency_of_an_ideal_solar_cell_0.5_μm_thick_by_direct_absorption_percent": 1.4}, "ground_state": {"method": "r²SCAN+rVV10", "program": "our DFT code", "energy_above_hull_meV_per_atom": 2, "magnetic_order_without_the_4f_moments_of_Nd": "antiferromagnetic"}, "notes_on_the_results": {"notes": ["Every transition is moved up by 0.59 eV, which makes the least direct gap 3.07 eV, as in HSE06. That is also its band gap, to within 0.02 eV.", "The transition across r²SCAN+rVV10's least direct gap is weak: its Kane energy 2|p|²/m is 0.05 eV, as a mean over polarisations (0.07 across c and 0.01 along c). That is summed over the 4 transitions within about 0.03 eV of the lowest. The first transition at that point whose mean Kane energy is 1 eV or more lies 0.44 eV higher.", "Direct absorption that is under 1 per μm, but can still matter in a thick piece, begins at the least direct gap of 3.07 eV.", "The polarisations' onsets lie close together: their spread, from where one reaches 1 per μm to where all do, is 0.04 eV.", "Up to 10 eV, the mean ε₂, smoothed by 0.1 eV, has peaks of 5.1 at 4.3 eV and 8.6 at 6.9 eV.", "Sunlight (AM1.5G) offers 1.5 mA/cm² above the band gap of 3.06 eV, of which a film 500 nm thick on a mirror, with no reflection at its front, absorbs 0.6. With only the radiative loss of a perfect absorber with that gap, a film's efficiency would be 1.4%.", "In a magnet one shift for all transitions is crude, and those within an ion's own shell, which colour many such crystals, are missing. The 4f electrons of Nd are held in the core, so every transition from or to them is missing, and the real crystal can absorb light below these onsets. r²SCAN+rVV10 misplaces the f levels of Gd, so the transitions from or to them are unreliable."]}, "run_times": {"this_property": ["Our DFT code, HSE06 single point with band energies (16 atoms, 15 k-points, bands at 7 k-points, spin-polarised): 13 min on 16 vCPUs (Intel Xeon).", "Our DFT code, r²SCAN+rVV10 single point with independent-particle optics (16 atoms, 144 k-points, 190 bands, k·p interpolation between the k-points, spin-polarised): 3.7 min on 16 vCPUs (Intel Xeon).", "Our DFT code, r²SCAN+rVV10 single point with independent-particle optics (16 atoms, 144 k-points, 1 k-point for the optics, 65 empty bands, spin-polarised): 1.7 min on 16 vCPUs (Intel Xeon).", "Together these used 5.0 vCPU-hours."]}}